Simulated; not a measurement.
{"formula": "LiCl", "space_group": "Fm-3m", "property": "a first look at the mean thermal expansion and, from orthorhombic up, each axis's", "method": {"name": "quasi-harmonic phonons in a learned potential, starting from the crystal as relaxed in r²SCAN", "program": "the learned potential PET-OMat", "settings": {"potential": "PET-OMat"}, "run_in": "PET-OMat", "by_quantity": ["bulk modulus: PET-OMat, Reuss's bound at 300 K, on a structure that the potential relaxed and DFT didn't", "Grüneisen parameter, linear thermal expansion: PET-OMat, quasi-harmonic to first order, on a structure that the potential relaxed and DFT didn't, at 300 K", "heat capacity: PET-OMat, quasi-harmonic to first order, at constant pressure, on a structure that the potential relaxed and DFT didn't, at 300 K"], "in_general": "The potential, not DFT, relaxes the crystal, whose phonons are calculated with it pulled and pushed. Grüneisen's relation gives the expansion, at the volume of 0 K. A potential's phonons can change erratically with strain. Which axis expands most is often wrong. The potential gives the forces and stresses. Our own scripts relax the crystal and take its compliance and force constants by finite differences, phonopy interpolates those, and the scripts sum over the modes.", "caveats": ["This first-order formula was chosen here over the full quasi-harmonic one because it matched measured expansions better, and this crystal may have been among those compared."]}, "notes": ["Thermal expansion, quasi-harmonic to first order, in the learned potential PET-OMat, which learned PBE. The potential itself relaxed the crystal, to 17.00 Å³ per atom, and every value here is for that structure, which DFT didn't relax. The phonons are on a dense mesh, with the crystal pulled and pushed a little. It leaves out electrons, spins, defects, melting and other changes of phase, and any anharmonicity beyond the modes' shift with strain."], "values": {"mean_linear_thermal_expansion_at_300_K_by_a_learned_potential_in_10⁻⁶/K": 53.6, "mean_linear_thermal_expansion_from_300_to_1000_K_by_a_learned_potential_in_10⁻⁶/K": null, "mean_Grüneisen_parameter_at_300_K_by_a_learned_potential": 2.1, "thermal_pressure_coefficient_at_300_K_by_a_learned_potential_in_MPa/K": 4.69, "Reuss_bulk_modulus_at_300_K_by_a_learned_potential_in_GPa": "25.5 (and 31.4 at 0 K without vibrations)", "heat_capacity_at_constant_pressure_at_300_K_by_a_learned_potential_in_J/(K·mol_of_atoms)": 25.7, "thermal_expansion_along_a_at_300_K_by_a_learned_potential_in_10⁻⁶/K": 53.6, "thermal_expansion_along_b_at_300_K_by_a_learned_potential_in_10⁻⁶/K": 53.6, "thermal_expansion_along_c_at_300_K_by_a_learned_potential_in_10⁻⁶/K": 53.6}, "structure": {"cell": {"a": 5.113}, "sites": [["Li", "4a", 0, 0, 0], ["Cl", "4b", 0.5, 0.5, 0.5]], "relaxed_in": "r²SCAN", "starting_structure": "a measured one from the Crystallography Open Database"}, "notes_on_the_results": {"notes": ["At 300 K the mean linear coefficient is 53.6 × 10⁻⁶/K. The mean coefficient is 35.6 at 100 K, 50.0 at 200 K and 55.0 at 400 K. By 500 K its mean length has changed by over 1.7%, beyond which this first-order theory isn't trusted. At face value, and if the crystal stays solid, it gives an average of 55.9 from 300 to 1000 K, which isn't counted as a result. The modes and the stiffness are kept as at 0 K, so a real crystal's coefficient usually rises further when hot.", "At 300 K the coefficient is the mean Grüneisen parameter, 2.10, times the heat capacity, 2.23 J/(K cm³), over three times the bulk modulus, 29.2 GPa by Reuss's bound, all at the volume that zero-point motion gives at 0 K. The first two multiply to the thermal pressure coefficient, by which the pressure rises at fixed volume: 4.69 MPa/K.", "The lowest third of the modes, at 111 cm⁻¹ on average and with 94% of their kinetic energy on Cl, have a Grüneisen parameter of 1.68, and add 14.9 × 10⁻⁶/K to the mean coefficient. For the middle third (172 cm⁻¹, 61% on Li) those are 2.61 and 22.4, and for the highest (246 cm⁻¹, 82% on Li) 2.02 and 16.3.", "Zero-point motion changes the static crystal's volume by +2.05%, and warming to 300 K by a further +3.40%. That takes the bulk modulus from the static crystal's 31.4 GPa to 25.5. The heat capacity at 300 K is 23.3 J/(K·mol of atoms) at constant volume, and 25.7 at constant pressure."]}, "run_times": {"this_calculation": ["The learned potential PET-OMat, relaxation (2 atoms): 8 s on 4 vCPUs (AMD EPYC).", "The learned potential PET-OMat, relaxation, and quasi-harmonic phonons in supercells (2-atom unit cell): 24 s on 4 vCPUs (AMD EPYC).", "Together these used 2.1 vCPU-minutes."]}}